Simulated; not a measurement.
{"formula": "TiNbGe", "space_group": "P4/nmm", "property": "a calculation that gave no result", "of": {"calculation": "magnetocrystalline anisotropy", "settings": {"functional": "r2SCAN", "self-consistent": false}}, "method": {"name": "magnetocrystalline anisotropy, for the crystal as relaxed in r²SCAN", "program": "dft"}, "caution": "The crystal's structure or ground state is in some doubt; see the notes after the results.", "structure": {"origin_choice": 2, "cell": {"a": 3.657, "c": 7.353}, "sites": [["Ti", "2a", 0.75, 0.25, 0], ["Nb", "2c", 0.25, 0.25, 0.3684], ["Ge", "2c", 0.25, 0.25, 0.7354]], "relaxed_in": "r²SCAN", "starting_structure": "a calculated one from the Alexandria database"}, "ground_state": {"method": "r²SCAN", "program": "dft", "energy_above_hull_meV_per_atom": 65, "magnetic_order": "antiferromagnetic"}, "notes_on_the_results": {"notes": ["The anisotropy is not settled, since the spins' response to spin–orbit coupling could not be solved.", "The remaining notes are on the crystal's structure and ground state.", "The crystal lies 65 meV per atom above another structure of this formula, one from OQMD in space group P-62m.", "DFT often gives a metal weak moments that the real one lacks, so this one's may not be real.", "In its magnetic order, a distortion shifts atoms by up to 0.01 Å, which is averaged out in the structure that is given."]}, "run_times": {"this_calculation": ["r²SCAN single point with force-theorem magnetic anisotropy, stopped by an error (12 atoms, 216 k-points, spin-polarised): 66 s on 16 vCPUs (Intel Xeon)."]}}